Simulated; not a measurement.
{"material": "amorphous Zr₀.₇Sc₀.₃O₁.₈₅ on 4H-SiC", "family": "amorphous insulators on GaN and silicon carbide", "design": {"channel": "4H-SiC", "host": "Zr", "guest": "Sc", "share": 0.3, "nitrogen": 0}, "what": "one cell of amorphous Zr₀.₇Sc₀.₃O₁.₈₅", "formula": "Sc10Zr24O63", "method": "Quenched from the melt with the learned potential PET-MAD, which also gave the vibrations, and relaxed with its cell in r²SCAN (our DFT code). The gap with vibrations is from one snapshot, so its difference from the gap at rest is noisy. A gap is at Γ. It passes over one filled level for every 20 anions, and up to as many empty ones that are spread over fewer than ten atoms. The optical permittivity is from r²SCAN in VASP.", "check_against_measurements": {"summary": "Barriers for holes were compared with 18 photoemission values from three groups, mostly of simple oxides on GaN. A change of insulator within one group's values was 0.63 eV off, against 1.03 eV for predicting no change, but among the metal oxides alone it was hardly better than predicting no change. Barriers for electrons failed the same check (1.6 eV off, no better than no change), and oxynitrides, the interface's own dipole and the other properties are unchecked.", "properties": {"barrier for holes": {"bar": "missed, with an error in a change of 0.63 eV, where 0.5 was allowed and predicting no change gives 1.03", "least_change_taken_as_resolved": "0.65 eV"}}, "failed": {"barrier for electrons": "an error in a change of 1.63 eV, against a bar of 0.50 and 1.60 for predicting no change"}}, "known_limit": "Against 12 measured cases on GaN and SiC, ten of this method's conduction edges were within about 0.8 eV, as often high as low. MgO's was about 3 eV too low, and that of an oxide of Al and Ti 1.5 eV too high. So a change in the barrier for electrons between insulators was no better than predicting none.", "caveats": ["By our own rule, a cell is partly crystallised if its cations' strongest Bragg peak is over half a perfect crystal's. Glassy ones have 0.15 to 0.4 of it, and some lie between.", "The hybrid's gaps of these glasses can miss those of real films by about 2 eV either way. Silica's is 9.9 eV against a measured 8.9 (Afanas'ev and Stesmans, 2000), and MgO's barriers on GaN are 2.3 eV for holes and 0.1 for electrons, against a measured 1.2 and 2.8 (Supardan and colleagues, 2019)."], "quench_ps": 13.8, "partly_crystallised": false, "density_g_cm3": 4.808, "optical_permittivity_zz": 4.364, "gap_ev": {"r2scan": 4.114, "hse06": 5.173, "dielectric_dependent_pbe0": 5.746, "dielectric_dependent_pbe0_with_vibrations": 5.562}, "cations": {"Sc": {"anions_around": 6.1, "median_bond_angstrom": 2.134}, "Zr": {"anions_around": 6.417, "median_bond_angstrom": 2.123}}, "largest_force_left_ev_angstrom": 0.02, "structure_from_learned_potential": {"lattice_angstrom": [[10.792, 0.0, 0.0], [0.0, 10.792, 0.0], [0.0, 0.0, 10.792]], "sites_fractional": [["Zr", 0.6654, 0.9221, 0.4511], ["O", 0.8077, 0.0586, 0.8494], ["Zr", 0.3551, 0.9293, 0.9315], ["O", 0.5952, 0.2341, 0.8442], ["O", 0.7566, 0.0305, 0.1233], ["O", 0.6494, 0.6423, 0.5784], ["Sc", 0.7114, 0.1504, 0.9773], ["Sc", 0.2198, 0.5987, 0.4751], ["Zr", 0.7459, 0.3974, 0.6991], ["Zr", 0.0499, 0.3729, 0.685], ["Zr", 0.5997, 0.9289, 0.1449], ["Zr", 0.5612, 0.12, 0.6933], ["Zr", 0.2464, 0.4537, 0.0109], ["O", 0.6631, 0.7539, 0.0927], ["O", 0.8019, 0.8131, 0.4641], ["O", 0.176, 0.851, 0.0182], ["O", 0.0382, 0.0459, 0.1248], ["O", 0.1803, 0.9656, 0.5664], ["Sc", 0.9081, 0.1412, 0.7086], ["O", 0.2933, 0.0653, 0.0622], ["O", 0.8881, 0.7411, 0.6771], ["O", 0.9377, 0.2631, 0.5569], ["O", 0.2484, 0.7492, 0.5833], ["O", 0.0821, 0.4058, 0.1084], ["Zr", 0.3177, 0.8706, 0.4498], ["O", 0.2256, 0.6277, 0.9461], ["Zr", 0.244, 0.737, 0.1607], ["O", 0.6767, 0.4881, 0.8468], ["O", 0.5828, 0.5452, 0.306], ["Zr", 0.2371, 0.0939, 0.6834], ["O", 0.2075, 0.8872, 0.2804], ["O", 0.9103, 0.4988, 0.6541], ["O", 0.3371, 0.5669, 0.1432], ["O", 0.0725, 0.1757, 0.3168], ["O", 0.1911, 0.271, 0.5788], ["Zr", 0.8121, 0.877, 0.7784], ["O", 0.0645, 0.6656, 0.1512], ["O", 0.406, 0.773, 0.8087], ["O", 0.1905, 0.4988, 0.6401], ["O", 0.3164, 0.0607, 0.4027], ["Zr", 0.9833, 0.5261, 0.2395], ["O", 0.3192, 0.7003, 0.3478], ["O", 0.8466, 0.5783, 0.3395], ["O", 0.6105, 0.2852, 0.0878], ["Sc", 0.441, 0.1776, 0.1028], ["O", 0.4844, 0.8641, 0.5298], ["O", 0.3745, 0.323, 0.0098], ["Sc", 0.0576, 0.9856, 0.9518], ["O", 0.5999, 0.1078, 0.496], ["O", 0.7347, 0.2082, 0.6485], ["Zr", 0.2838, 0.6375, 0.7591], ["O", 0.198, 0.9803, 0.8307], ["O", 0.4078, 0.5749, 0.5926], ["O", 0.8034, 0.0708, 0.3708], ["O", 0.7413, 0.4373, 0.5099], ["O", 0.4151, 0.8174, 0.0966], ["O", 0.8388, 0.3067, 0.2864], ["Zr", 0.457, 0.1897, 0.4003], ["O", 0.8324, 0.4849, 0.1124], ["O", 0.6779, 0.75, 0.8336], ["O", 0.5293, 0.0304, 0.9989], ["O", 0.1175, 0.4663, 0.3663], ["Zr", 0.8951, 0.1349, 0.2116], ["O", 0.1149, 0.7271, 0.7716], ["Zr", 0.6826, 0.4108, 0.2099], ["Zr", 0.7285, 0.6276, 0.9673], ["Zr", 0.0582, 0.8135, 0.6182], ["O", 0.9094, 0.5832, 0.9251], ["Sc", 0.5505, 0.7679, 0.683], ["Zr", 0.2028, 0.0631, 0.2273], ["O", 0.0844, 0.1806, 0.7639], ["Sc", 0.3593, 0.384, 0.6419], ["O", 0.5783, 0.8414, 0.3072], ["Sc", 0.528, 0.3937, 0.9237], ["O", 0.9329, 0.8512, 0.9273], ["Sc", 0.0496, 0.7048, 0.9449], ["O", 0.412, 0.0328, 0.7781], ["O", 0.8862, 0.3182, 0.8072], ["Zr", 0.7679, 0.2372, 0.4561], ["O", 0.6563, 0.9385, 0.6689], ["O", 0.6048, 0.313, 0.3631], ["O", 0.8696, 0.2345, 0.0474], ["O", 0.1073, 0.413, 0.8698], ["O", 0.5882, 0.5266, 0.0624], ["O", 0.3702, 0.4696, 0.8259], ["Zr", 0.1891, 0.3006, 0.3923], ["O", 0.9487, 0.9666, 0.6703], ["O", 0.5179, 0.0845, 0.2481], ["O", 0.3719, 0.3756, 0.4455], ["Zr", 0.8416, 0.6311, 0.5197], ["Zr", 0.5544, 0.4992, 0.4893], ["Sc", 0.5124, 0.6582, 0.179], ["O", 0.3118, 0.2353, 0.2531], ["O", 0.5521, 0.3775, 0.6387], ["O", 0.0396, 0.6819, 0.4849], ["O", 0.4028, 0.1878, 0.6109], ["Zr", 0.9455, 0.3941, 0.9723]]}, "structure_after_r2scan": {"lattice_angstrom": [[10.627, -0.052, -0.176], [-0.052, 10.877, -0.248], [-0.176, -0.248, 10.904]], "sites_fractional": [["Zr", 0.6682, 0.9111, 0.4492], ["O", 0.7666, 0.0609, 0.8259], ["Zr", 0.3588, 0.9333, 0.9251], ["O", 0.5873, 0.2345, 0.8459], ["O", 0.7516, 0.0319, 0.1153], ["O", 0.6498, 0.6458, 0.5666], ["Sc", 0.7042, 0.15, 0.9775], ["Sc", 0.2203, 0.5993, 0.4811], ["Zr", 0.7461, 0.4032, 0.697], ["Zr", 0.0517, 0.3725, 0.6884], ["Zr", 0.5924, 0.9315, 0.1443], ["Zr", 0.5726, 0.1068, 0.6984], ["Zr", 0.2518, 0.4588, 0.0094], ["O", 0.6685, 0.7617, 0.0874], ["O", 0.8068, 0.8032, 0.4552], ["O", 0.1786, 0.8531, 0.0117], ["O", 0.0368, 0.0361, 0.1295], ["O", 0.1716, 0.9667, 0.5658], ["Sc", 0.9025, 0.1429, 0.7095], ["O", 0.286, 0.0716, 0.0608], ["O", 0.8845, 0.7397, 0.6725], ["O", 0.9356, 0.2558, 0.5586], ["O", 0.2458, 0.7541, 0.5887], ["O", 0.0922, 0.4148, 0.1095], ["Zr", 0.3051, 0.8711, 0.4495], ["O", 0.2248, 0.6328, 0.9511], ["Zr", 0.251, 0.7408, 0.1532], ["O", 0.6747, 0.4857, 0.8485], ["O", 0.5812, 0.5447, 0.3088], ["Zr", 0.2398, 0.0967, 0.6822], ["O", 0.2196, 0.8915, 0.2717], ["O", 0.9143, 0.4981, 0.6544], ["O", 0.3505, 0.577, 0.1399], ["O", 0.0724, 0.1759, 0.3171], ["O", 0.1944, 0.2719, 0.5834], ["Zr", 0.8056, 0.8741, 0.7751], ["O", 0.0669, 0.6737, 0.1497], ["O", 0.4048, 0.7759, 0.8118], ["O", 0.1937, 0.4997, 0.6432], ["O", 0.3098, 0.0656, 0.4113], ["Zr", 0.9944, 0.535, 0.238], ["O", 0.2991, 0.6986, 0.3502], ["O", 0.8416, 0.559, 0.3319], ["O", 0.6151, 0.2875, 0.0918], ["Sc", 0.4387, 0.1844, 0.1104], ["O", 0.4778, 0.8571, 0.5159], ["O", 0.3757, 0.3251, 0.0151], ["Sc", 0.068, 0.9871, 0.9552], ["O", 0.6012, 0.0982, 0.4953], ["O", 0.7289, 0.2169, 0.6448], ["Zr", 0.282, 0.638, 0.7669], ["O", 0.1999, 0.9877, 0.8272], ["O", 0.4132, 0.5891, 0.6045], ["O", 0.8032, 0.0636, 0.3672], ["O", 0.7404, 0.4373, 0.5072], ["O", 0.4203, 0.8239, 0.092], ["O", 0.8334, 0.2941, 0.2885], ["Zr", 0.4574, 0.1858, 0.409], ["O", 0.8464, 0.4707, 0.1164], ["O", 0.6728, 0.7456, 0.8248], ["O", 0.5231, 0.0367, 0.0004], ["O", 0.1168, 0.4638, 0.3691], ["Zr", 0.8936, 0.1284, 0.2105], ["O", 0.1125, 0.7267, 0.7738], ["Zr", 0.6945, 0.4176, 0.2213], ["Zr", 0.7271, 0.634, 0.9604], ["Zr", 0.0565, 0.8137, 0.623], ["O", 0.9078, 0.5825, 0.9329], ["Sc", 0.5358, 0.7569, 0.6681], ["Zr", 0.2053, 0.0653, 0.2274], ["O", 0.0851, 0.1842, 0.7597], ["Sc", 0.3656, 0.3845, 0.6515], ["O", 0.5807, 0.8334, 0.2981], ["Sc", 0.5337, 0.3921, 0.9347], ["O", 0.9309, 0.8592, 0.9242], ["Sc", 0.0459, 0.7093, 0.9435], ["O", 0.4177, 0.0233, 0.7689], ["O", 0.8863, 0.3202, 0.8053], ["Zr", 0.7655, 0.2304, 0.454], ["O", 0.6557, 0.9225, 0.6528], ["O", 0.5983, 0.3103, 0.3637], ["O", 0.8805, 0.2239, 0.0397], ["O", 0.1089, 0.4147, 0.8722], ["O", 0.6042, 0.5297, 0.0686], ["O", 0.3728, 0.4712, 0.8341], ["Zr", 0.1886, 0.3014, 0.3993], ["O", 0.9475, 0.9664, 0.6836], ["O", 0.5096, 0.0797, 0.25], ["O", 0.3705, 0.381, 0.4568], ["Zr", 0.8413, 0.624, 0.5143], ["Zr", 0.5491, 0.4966, 0.4872], ["Sc", 0.5278, 0.663, 0.1816], ["O", 0.3129, 0.2359, 0.2614], ["O", 0.5547, 0.3932, 0.6392], ["O", 0.0363, 0.6777, 0.4848], ["O", 0.4124, 0.1923, 0.6212], ["Zr", 0.9478, 0.3885, 0.9761]]}, "run_times": ["r²SCAN and HSE06 on the channel's crystal in our DFT code (8 atoms): 8 s on 16 vCPUs (Intel Xeon).", "melt, quench and vibrations of the glass with PET-MAD, 6 runs (97 atoms): 780 to 2,124 s each on 4 vCPUs (AMD EPYC, Intel Xeon).", "r²SCAN relaxation of the glass in our DFT code, 6 runs (97 atoms): 97 to 454 s each on 16 vCPUs (Intel Xeon).", "levels of the glass in our DFT code, once with HSE06 and twice with dielectric-dependent PBE0, 6 runs (97 atoms): 196 to 343 s each on 16 vCPUs (AMD EPYC, Intel Xeon).", "melt and quench of the insulator on the channel with PET-MAD, 10 runs (274 atoms): 585 to 1,461 s each on 16 vCPUs (AMD EPYC, Intel Xeon).", "r²SCAN relaxation of the stack in our DFT code, 10 runs (370 atoms): 207 to 646 s each on 16 vCPUs (AMD EPYC, Intel Xeon)."]}